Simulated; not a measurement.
{"step": "cyclo[C(CH3)(SiI)CHCHCHCH]* → cyclo[C(CH3)(Si)CHCHCHCH]* + I*", "face": "ScSi(010)", "about": "Part of a network of reactions for the thermal atomic layer deposition of ScSi on itself. The slab was cut from the crystal at rev-vdW-DF2's lattice (a = 3.975, b = 9.870, c = 3.658 Å), and is 7.6 Å thick, with its lowest 50% of atoms held and Sc and Si outermost. In rev-vdW-DF2 it had the lowest surface energy of 26 endings of 9 low-index faces that aren't polar, each in its smallest cell, at chemical potentials midway between those of the film's equilibria with its two neighbouring solids. In rev-vdW-DF2's tests of this slab with Cl, CO and an adatom, a finer k-mesh than the energies' moved an energy of adsorption by up to 0.01 eV (0.6%), a wider cell (where the site was the same) by 0.007 eV (0.3%), and more held layers by 0.02 eV (1.1%), where the percentages are of those energies' mean size. Its low work function can bring the program's warning of density in the vacuum, but 7.5 Å more vacuum moved the energies of HN(CH₃)₂, CH₃ and Br by at most 0.001 eV (0.1% of their binding).", "method": "Plane-wave PAW DFT in our DFT code. rev-vdW-DF2 made the structures and vibrations, from starts that learned potentials proposed, and r²SCAN+rVV10, optB88-vdW and RPBE are single points on those structures. optB88-vdW is close kin to rev-vdW-DF2, so their agreement shows little, and RPBE has no dispersion, so it binds large fragments too weakly. A star marks what is adsorbed. Each fragment is alone in its cell on a clean face, where a film that grows is crowded and rough. Energies are electronic, with no zero-point energy unless they say so. The slab is Sc32Si32, with its lowest 32 atoms held, in a cell of 1.16 nm² by 27.5 Å, with a dipole correction. Its k-mesh is 2×2 shifted for structures and 3×3 for energies, which are extrapolated from a Gaussian smearing of 0.2 eV. Each energy had a search for lower electronic states. rev-vdW-DF2's also tested for a magnet, and the other methods have spin only where it found one. Wavenumbers are with the slab held still, so by the reduced mass the stretch of a bond to one of its atoms is too low, by up to about half where that atom is much the lighter. Reactants and products are each at their lowest found, and apart, from runs that aren't among those timed here. Atoms count as bonded within 1.22 times the sum of their covalent radii plus 0.1 Å, and hollows of different stacking aren't told apart.", "search": "The learned potential PET-MAD began 18 scans and 40 guesses with the bonds half made, and refined the lowest, which it also tried at 24 other places. Another learned potential climbed from 32 copies of the lowest tops. A second search began from a low pose of cyclo[C(CH3)(SiI)CHCHCHCH]* that DFT had relaxed. DFT tried 2 of the lowest paths, and a lower one may exist. Moves between sites and conformers are taken to be faster than the step. One calculator jumped between all these structures, which is the likely cause of any warning on its trajectory's energy.", "known_errors": ["Against 15 barriers of small molecules on Ru, Rh, Ir and NiAl, derived from measurements (three are those of functionals that match molecular beams, one of them RPBE), the mean absolute error was 0.41 eV (46% of the mean size) in rev-vdW-DF2, 0.50 (55%) in r²SCAN+rVV10, 0.35 (39%) in optB88-vdW and 0.16 (18%) in RPBE. On average rev-vdW-DF2 put the 7 from the gas 0.56 eV (77%) too low, the 5 splittings on the surface 0.29 eV (31%) too low and the 3 recombinations 0.28 eV (22%) too high. In rev-vdW-DF2, 29 differences between them of over 0.2 eV (0.87 on average) were 58% off, and 86% had the right sign. So rev-vdW-DF2 missed our pass mark (0.2 eV and 25%, with differences under 50% off and 85% right in sign). RPBE met it. Trends between faces are barely tested. No measured case had a halogen, a precursor or a large ligand, or was on Mo or a silicide.", "A random 162 steps were searched again on PET-MAD alone, about three times as hard and from another seed. In rev-vdW-DF2 its top was over 0.1 eV lower (about 14% of a typical barrier) in 24, and that much higher in 11. Only 10 of the lower ones were converged saddles that lead to the products, and those were at most 0.5 eV lower.", "As a test of the program alone, VASP made r²SCAN+rVV10 single points on the same structures for 1099 steps of smaller fragments without spin. Its barriers differed from our DFT code's by a mean 0.004 eV (0.6% of their mean size), and by at most 0.03."], "outcome": "The top is a saddle that was converged on DFT's forces, with a negative curvature along its mode. DFT relaxations from its two sides gave the structures before and after it. Those could stop at 0.05 eV/Å, so either may be a shelf and no true minimum.", "top_above_the_reactants_eV": {"rev-vdW-DF2": 0.03, "r²SCAN+rVV10": 0.04, "optB88-vdW": 0.02, "RPBE": -0.02, "range": "0.06 eV, of values near zero (0.02 eV without RPBE)"}, "reaction_energy_eV": {"rev-vdW-DF2": -2.49, "r²SCAN+rVV10": -2.71, "optB88-vdW": -2.54, "RPBE": -2.81, "range": "0.32 eV, 12% of their mean size (0.22 eV without RPBE)", "signs": "agree"}, "rates": {"about": "By transition-state theory, at kT/h over the highest in free energy of the top and the two sides, with no tunnelling, diffusion or count of equivalent paths. Where two fragments meet, a constant is per site, and is to be multiplied by both coverages. The adsorbate's atoms vibrate harmonically on a rigid slab, with imaginary modes and those under 50 cm⁻¹ raised to that, which understates the entropy of what is loosely bound.", "°C": [200, 300, 400], "forward": {"rev-vdW-DF2_zero_point_change_to_the_top_eV": -0.01, "rev-vdW-DF2_prefactor_over_the_top_at_300_°C_per_s": "2.7e+12", "log10_rate_constant_per_s": {"rev-vdW-DF2": [12.2, 12.3, 12.3], "r²SCAN+rVV10": [12.1, 12.2, 12.3], "optB88-vdW": [12.4, 12.4, 12.4], "RPBE": [12.8, 12.8, 12.7], "range": [0.7, 0.6, 0.4], "range_without_RPBE": [0.3, 0.2, 0.1]}}, "backward": {"rev-vdW-DF2_zero_point_change_to_the_top_eV": -0.1, "rev-vdW-DF2_prefactor_over_the_top_at_300_°C_per_s": "5.1e+11", "log10_rate_constant_per_s": {"rev-vdW-DF2": [-14.0, -9.5, -6.4], "r²SCAN+rVV10": [-16.5, -11.6, -8.1], "optB88-vdW": [-14.4, -9.9, -6.6], "RPBE": [-16.9, -11.9, -8.4], "range": [2.9, 2.4, 2.0], "range_without_RPBE": [2.5, 2.1, 1.7]}}}, "in_rev-vdW-DF2": {"apart": {"cyclo[C(CH3)(SiI)CHCHCHCH]*": "Si to 2 Sc and 1 Si; I to 1 Sc; C to 1 Sc; H to 1 Sc; C to 2 Sc", "cyclo[C(CH3)(Si)CHCHCHCH]*": "Si to 2 Sc and 1 Si; C to 1 Sc (×2)", "I*": "I to 2 Sc"}, "along_the_path": {"before": {"eV_against_the_top_on_the_structures_mesh": -0.02, "parting_Si6–I7_Å": 2.77, "bonded": "Si to 2 Sc and 1 Si; I to 1 Sc; C to 1 Sc; H to 1 Sc; C to 2 Sc"}, "top": {"eV_against_the_top_on_the_structures_mesh": 0.0, "parting_Si6–I7_Å": 3.06, "bonded": "Si to 2 Sc and 1 Si; I to 1 Sc; C to 1 Sc; H to 1 Sc; C to 2 Sc"}, "after": {"eV_against_the_top_on_the_structures_mesh": -0.39, "parting_Si6–I7_Å": 4.09, "bonded": "Si to 3 Sc and 1 Si; I to 2 Sc; C to 1 Sc; H to 1 Sc; C to 2 Sc"}}, "at_the_top": {"bonds_to_the_slab_Å": {"Si6–Si(s)": [2.49], "Si6–Sc(s)": [2.56, 3.02], "I7–Sc(s)": [2.86], "C12–Sc(s)": [2.15], "H13–Sc(s)": [1.95], "C14–Sc(s)": [2.44, 2.58]}, "own_bonds_Å": {"C1–C5": 1.53, "C5–Si6": 1.98, "Si6–I7": 3.06, "C5–C8": 1.49, "C8–C10": 1.35, "C10–C12": 1.48, "C12–H13": 1.17, "C5–C14": 1.55, "C12–C14": 1.54}, "bader_charge_e": -1.84, "bader_charges_e": {"C1": -0.01, "C5": -0.51, "Si6": 0.27, "I7": -0.58, "C8": -0.05, "C10": -0.03, "C12": -0.36, "C14": -0.43}, "work_function_eV": {"clean": 2.93, "with_it": 3.81}, "d_band_centre_of_the_bonded_atoms_when_clean_eV": 1.38, "largest_move_of_a_slab_atom_Å": 0.29, "wavenumbers_cm-1": "26i 28 70 85 100 104 113 174 214 241 251 267 271 336 384 438 554 610 733 755 778 802 852 896 924 949 1026 1046 1085 1112 1127 1173 1307 1345 1409 1429 1449 1530 2247 2620 2842 2932 2991 3071 3094", "structure_Å": "C1 0.00 0.00 3.30; H2 0.25 0.76 4.05; H3 -0.79 -0.65 3.71; H4 -0.42 0.57 2.44; C5 1.21 -0.86 2.90; Si6 2.38 0.29 1.77; I7 5.20 -0.04 2.90; C8 1.82 -1.60 4.04; H9 2.00 -1.15 5.02; C10 2.16 -2.86 3.67; H11 2.72 -3.57 4.28; C12 1.88 -3.07 2.23; H13 2.94 -2.80 1.79; C14 0.89 -1.95 1.86; H15 -0.15 -2.34 2.08; Si(s) 2.09 -0.71 -0.49; Sc(s) 1.81 2.02 -0.02; Sc(s) 4.72 -0.75 0.17; Sc(s) 2.13 -3.40 0.12; Sc(s) -0.53 -0.85 0.22"}}, "run_times": ["a search for a fragment's poses with the learned potential PET-MAD (79 atoms): 1,303 s on 16 vCPUs (Intel Xeon).", "a search for a step's saddles with the learned potential PET-MAD, 2 runs (79 atoms): 717 to 776 s each on 16 vCPUs (AMD EPYC).", "rev-vdW-DF2 search for a saddle and its ends in our DFT code, with the learned potential PET-MAD choosing the steps, 3 runs (79 atoms): 245 to 1,204 s each on 16 vCPUs (AMD EPYC, Intel Xeon).", "rev-vdW-DF2 relaxation of a slab in our DFT code (64 atoms): 66 s on 16 vCPUs (Intel Xeon).", "rev-vdW-DF2 single point on a slab in our DFT code, with a search for lower electronic states, 3 runs (64 to 79 atoms): 44 to 457 s each on 16 vCPUs (AMD EPYC, Intel Xeon).", "r²SCAN+rVV10 single point on a slab in our DFT code, with a search for lower electronic states, 2 runs (64 to 79 atoms): 309 to 463 s each on 16 vCPUs (Intel Xeon).", "optB88-vdW single point on a slab in our DFT code, with a search for lower electronic states, 2 runs (64 to 79 atoms): 57 to 105 s each on 16 vCPUs (Intel Xeon).", "RPBE single point on a slab in our DFT code, with a search for lower electronic states, 2 runs (64 to 79 atoms): 38 to 72 s each on 16 vCPUs (AMD EPYC, Intel Xeon).", "searches for saddles and their ends with a learned potential, and not DFT (79 atoms): 43 s on one shared H100.", "rev-vdW-DF2 force constants of an adsorbate by finite differences in our DFT code, 3 runs (79 atoms): 497 to 1,325 s each on 16 vCPUs (Intel Xeon)."]}